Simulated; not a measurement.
{"film": "amorphous Ga–Zn oxide (Ga:Zn = 5:1)", "defect": "one added H", "method": "Plane-wave PAW DFT in VASP 6.6.1, with the potentials In_d, Ga_d_GW, Zn, O and H, at 450 eV, in a periodic amorphous cell of about 72 metal atoms, made self-consistent at the one k-point (¼, ¼, ¼). Each run begins with a rough one in PBEsol, which in a charged cell gives a BRMIX warning, as it starts from neutral atoms. Every run is a single point at a structure that r²SCAN relaxed in our DFT code, in a cell that a learned potential had quenched. A defect's structure is a minimum from a search about one site. It needn't be the lowest there, nor its charge the stable one. The cell has one defect for about 100 O, and a uniform background cancels any charge. Its O are matched to the perfect film's by the least movement, which also names any vacant site, and a distance from the defect is from the nearest of that site and its H. r²SCAN and LAK are meta-GGAs, and HSE06 is a screened hybrid. A quadrupole coupling, as NMR sees it, is C_Q = eQV_zz/h, where V_zz is the largest principal value in size of the electric field gradient at the nucleus, with the atoms at rest and no spin. η is that tensor's asymmetry, from 0 to 1, and near 1 the sign of C_Q means little. Q is 2.85783 for ²H, −25.58 for ¹⁷O, 772 for ¹¹⁵In, 107 for ⁷¹Ga and 122 for ⁶⁷Zn, in mb (Pyykkö, Mol. Phys. 116, 1328, 2018), the last good to 8%. The cores are frozen, so their polarisation is left out. The atoms described are any H, any hydroxyl's O, the nearest metal to any H on metal and, where electrons are trapped, the nearby metal or pair of metals whose spheres gain most s electrons in r²SCAN. Beside an H, those must also match the metals that hold the electrons in our DFT code. If that leaves no O or no metal, the most changed one is added, which is that within 4 Å whose 1s level the defect moves most, up or down. In, Ga and Zn count as bonded to O within 2.65, 2.35 and 2.5 Å, and to H within 2.45, 2.2 and 2.25, and H to O within 1.3.", "film's_making": "The film is modelled by 8 cubic, periodic and stoichiometric cells of 174 atoms, with no surface and no hydrogen of their own. A learned potential cooled each from a melt, at 10 K/ps from 1,900 to 700 K, at no pressure. r²SCAN relaxed the cells to zero pressure, though a cube keeps a shear stress of about 1 GPa, and aged them: it put a vacancy (neutral, and +2) or a proton at each O, or a hydride beside each metal atom, relaxed, undid that and relaxed again, and kept any form that was over 0.04 eV lower with no O–O or metal–metal bond. A wider search can still find lower ones. A sputtered or ALD film isn't made so, and its structure may differ.", "known_errors": "Against PySCF's r²SCAN with all electrons in 11 small molecules, the gradients at In, Ga and Zn were on average 10 to 12% too small with the usual potentials, and 2 to 4% with semicore ones, which free the next s and p shells. With either they were about 4% too small at O, and 3% too large at H. In four cells of amorphous InGaZnO₄, semicore potentials raised In's by 10%, Ga's by 9% and Zn's by 4%. No value here is corrected for that. In five defects' cells with the usual potentials, a cutoff of 600 eV or four k-points moved an element's in r²SCAN by under 1% on average. No larger cell was tried, and no second code has repeated a film.", "lab_check": "Against seven measured couplings of Zn, Ga and O in crystalline oxides and hydroxides, r²SCAN's median miss was 20%, which misses our bar of 15%, LAK's 20% and HSE06's 18%. r²SCAN's were 20 to 26% too small at three Ga, 43% at the one Zn, and up to 17% too large at three O. With semicore potentials, which we tried afterwards, its median miss was 18%. We found none at In or H, or in a film.", "series": "Quadrupole couplings: added H atoms in amorphous Ga–Zn oxide (Ga:Zn = 5:1)", "cell": {"name": "cell 3, site 92", "atoms_with_no_defect": "Ga60 Zn12 O102", "side_Å": 12.83, "film's_density_g/cm³": 5.2}, "charge": "−1", "hydrogen_is": "a hydroxyl", "atoms_within_4_Å_of_the_defect_or_described_below,_by_their_numbers_in_this_cell,_xyz_in_Å": "H 174: 0.00 0.00 0.00; O 130: 0.26 -0.94 0.18; Zn 67: -1.31 0.96 1.61; Ga 38: 0.25 2.32 0.14; Ga 33: 2.13 -1.01 0.37; O 154: 2.06 0.24 -1.43; Ga 34: -0.55 -2.47 -0.99; O 129: -1.93 -1.37 -1.68; O 136: -1.04 -0.68 2.78; Ga 40: -0.04 -2.10 2.21; O 127: -2.90 1.20 0.41; Ga 18: -3.13 -0.28 -0.68; O 80: -0.26 1.95 -2.58; O 88: 1.69 2.42 1.36; O 83: -0.86 -3.05 0.83; Ga 37: 1.20 0.89 -2.95; O 92: 1.79 -2.16 1.85; O 73: 0.88 -2.66 -2.07; O 160: 3.54 0.00 1.01; O 110: 1.39 3.24 -1.21; O 85: -1.09 3.58 -0.59; O 117: -2.89 1.35 -2.14; O 113: 3.25 -2.17 -0.67; Ga 42: -2.75 2.76 -0.80; Ga 11: 3.39 1.82 1.04; O 169: -0.08 -0.09 -3.99", "about_this_form": ["Its H is bonded as at charge +1, and metals nearby trap the two further electrons. Except in Ga-rich films with no In, such forms nearly always lie over their site's form at +1 in HSE06, even with the Fermi level at the conduction edge.", "The film doesn't go back once this defect is undone, so its changes include a lasting rearrangement."], "nuclei": [{"nucleus": "²H of atom 174", "is": "a hydroxyl's H", "neighbours_(and_how_many_O_each_metal_has)": "nearest O at 0.990 and 2.52 Å; its O has Ga at 1.88 Å (5 O), Ga at 2.09 Å (5 O)", "C_Q_MHz": {"r²SCAN": 0.227, "LAK": 0.224, "HSE06": 0.228}, "η": {"r²SCAN": 0.07, "LAK": 0.07, "HSE06": 0.07}}, {"nucleus": "¹⁷O of atom 130", "is": "a hydroxyl's O", "neighbours_(and_how_many_O_each_metal_has)": "Ga at 1.88 Å (5 O), Ga at 2.09 Å (5 O); H at 0.990 Å", "from_the_defect_Å": 0.99, "in_the_perfect_film": "Ga at 1.88 Å (4 O), Ga at 1.97 Å (6 O), Zn at 2.02 Å (4 O)", "moved_from_there_Å": 1.26, "in_the_perfect_film_in_r²SCAN": {"C_Q_MHz": 6.12, "η": 0.65}, "C_Q_MHz": {"r²SCAN": -5.51, "LAK": -5.63, "HSE06": -5.49}, "η": {"r²SCAN": 0.96, "LAK": 0.91, "HSE06": 0.98}}, {"nucleus": "⁷¹Ga of atom 38", "is": "a metal with a share of the trapped electrons", "neighbours": "O at 1.89, 1.98 and 2.00 Å; nearest metal Zn at 2.54 Å", "from_the_defect_Å": 2.34, "in_the_perfect_film": "O at 1.85, 1.88, 1.91 and 1.93 Å; nearest metal Ga at 2.73 Å", "moved_from_there_Å": 0.45, "s_electrons_gained_in_r²SCAN": 0.17, "in_the_perfect_film_in_r²SCAN": {"C_Q_MHz": 25.8, "η": 0.43}, "C_Q_MHz": {"r²SCAN": 42.3, "LAK": 42.7, "HSE06": 43.2}, "η": {"r²SCAN": 0.23, "LAK": 0.27, "HSE06": 0.26}}, {"nucleus": "⁶⁷Zn of atom 67", "is": "a metal with a share of the trapped electrons", "neighbours": "O at 1.96, 2.01 and 2.04 Å; nearest metal Ga at 2.54 Å", "from_the_defect_Å": 2.29, "in_the_perfect_film": "O at 1.94, 1.95, 1.95 and 2.02 Å; nearest metal Ga at 2.98 Å", "moved_from_there_Å": 0.36, "s_electrons_gained_in_r²SCAN": 0.06, "in_the_perfect_film_in_r²SCAN": {"C_Q_MHz": 31.8, "η": 0.3}, "C_Q_MHz": {"r²SCAN": 16.6, "LAK": 17.1, "HSE06": -17.4}, "η": {"r²SCAN": 1.0, "LAK": 0.99, "HSE06": 0.97}}], "other_atoms_within_4_Å": {"columns": "the atom (and its neighbours), its distance from the defect in Å, C_Q in MHz in the perfect film in r²SCAN, the same here in r²SCAN, LAK and HSE06, and η here in r²SCAN", "rows": ["Ga 33 (5 O, was 6 O) 2.39 -8.1 -16.6 -16.8 -17.5 0.39", "O 154 (Ga3) 2.52 4.99 5.62 5.27 5.78 0.59", "Ga 34 (5 O, was 4 O) 2.71 -22.5 -21.5 -21.6 -22.5 0.48", "O 129 (Ga3) 2.90 5.95 5.98 5.65 6.18 0.10", "O 136 (Ga2Zn) 3.04 5.36 5.41 4.90 5.66 0.70", "Ga 40 (4 O) 3.05 -20.5 -17.9 -18.0 -18.5 0.84", "O 127 (Ga2Zn) 3.17 3.58 2.67 2.54 2.78 0.79", "Ga 18 (5 O) 3.22 -14.0 -14.6 -14.8 -15.2 0.49", "O 80 (Ga3) 3.24 3.47 4.18 3.93 4.37 0.53", "O 88 (Ga3) 3.25 5.94 5.37 5.03 5.53 0.34", "O 83 (Ga3) 3.28 6.24 5.51 5.08 5.77 0.12", "Ga 37 (4 O) 3.30 19.5 -19.7 -19.6 -20.5 0.91", "O 92 (Ga3) 3.36 6.83 5.57 5.09 5.82 0.35", "O 73 (Ga2, was Ga3) 3.48 5.88 -5.69 -5.38 -5.88 0.81", "O 160 (Ga2Zn) 3.68 5.62 6.03 5.69 6.15 0.53", "O 110 (Ga3) 3.73 5.39 5.32 5.01 5.51 0.55", "O 85 (Ga3) 3.79 4.81 4.09 3.84 4.21 0.24", "O 117 (Ga4) 3.84 1.86 2.06 2.02 2.10 0.67", "O 113 (Ga3Zn) 3.96 3.36 2.86 2.75 2.94 0.56", "Ga 42 (5 O) 3.98 8.4 9.3 9.3 9.5 0.61", "Ga 11 (4 O) 3.98 -23.6 -18.8 -18.8 -19.7 0.85", "O 169 (Ga3) 4.00 5.49 5.62 5.26 5.82 0.10"]}, "run_times": ["r²SCAN ground state, with core levels and field gradients, in VASP, 2 runs (174 to 175 atoms): 633 to 864 s each on 16 vCPUs (AMD EPYC, Intel Xeon).", "LAK ground state, with core levels and field gradients, in VASP (175 atoms): 531 s on 16 vCPUs (Intel Xeon).", "HSE06 ground state, with core levels and field gradients, in VASP (175 atoms): 2,951 s on 16 vCPUs (Intel Xeon)."]}